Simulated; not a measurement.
{"formula": "YCo", "space_group": "R-3m", "property": "one free layer's structure and bands, and the energy to peel it off the crystal", "method": {"name": "r²SCAN+rVV10", "program": "dft", "known_error": "Layers with moments or a Hubbard U are all but untested against measurement, and in our tests of r²SCAN+rVV10 on others its exfoliation energies lay within the wide scatter of measurements for three crystals and 35% under the one measurement for a fourth, and of gapless layers only graphene has been compared, whose work function it put 0.3 eV too low."}, "notes": ["The layer's values leave out spin–orbit coupling.", "The free layer keeps the order of spins that it has within the crystal, though the crystal as a whole is antiferromagnetic, and no other was tried.", "r²SCAN can give a metal moments that the real one lacks, so the layer's may be false, and so may the bands that it has with them.", "The layer was relaxed with about 14 Å of vacuum between its images, keeping its symmetry, and wasn't tested for distortions or unstable vibrations. Its cell is converged to about 0.3% by its stress, with any steps made between relaxations in fixed cells.", "The space group and the ground state are the bulk crystal's, as are the sizes of the errors in the later notes, though their warnings about the method hold for the layer too.", "The remaining notes are on the crystal's structure and ground state.", "r²SCAN+rVV10 can give a metal moments that are too large, or that the real one lacks, and can choose the wrong order."], "caution": "Some of these results are doubtful; see the notes after them.", "values": {"exfoliation_energy_meV_per_Å2": 104.7, "exfoliation_energy_meV_per_atom": 343, "layer_band_gap_eV": 0.0, "layer_states_at_fermi_level_per_eV_per_atom": 0.9, "layer_work_function_eV": 3.05, "layer_magnetic_order": "ferromagnetic", "layer_net_moment_μB_per_formula_unit": 1.9, "layer_thickness_between_outermost_nuclei_Å": 3.57, "layer_strain_when_freed_percent": 1.3, "layer_spacing_in_the_crystal_Å": 6.89, "shortest_contact_between_layers_Å": 3.85}, "structure": {"free_layer": {"layer_group_in_its_standard_setting": "p6/mmm", "cell": {"a": 3.94, "b": 3.94, "gamma": 120.0}, "columns": ["element", "x", "y", "height_Å", "moment_within_its_sphere_μB"], "atoms": [["Y", 0.0, 0.0, -1.785, 0.0], ["Y", 0.0, 0.0, 1.785, 0.0], ["Co", 0.3333, 0.6667, 0.0, -1.63], ["Co", 0.6667, 0.3333, 0.0, -1.63]], "relaxed_in": "r²SCAN+rVV10"}, "bulk_crystal": {"cell": {"a": 3.89, "c": 20.66}, "sites": [["Y", "6c", 0, 0, 0.091], ["Co", "6c", 0, 0, 0.3309]], "relaxed_in": "r²SCAN+rVV10", "starting_structure": "a calculated one from the Open Quantum Materials Database"}}, "ground_state": {"method": "r²SCAN+rVV10", "program": "dft", "energy_above_hull_meV_per_atom": 0, "magnetic_order": "antiferromagnetic"}, "notes_on_the_results": {"notes": ["The shortest contact between the crystal's layers is Y–Y, which may be partly a chemical bond, unlike those in the van der Waals crystals of our tests."]}, "run_times": {"this_property": ["r²SCAN+rVV10 single point, 4 runs (8 atoms, 980 k-points, spin-polarised): 30 s to 1.8 min each on 16 vCPUs (AMD EPYC), summing to 3.9 min.", "r²SCAN+rVV10 single point, 2 runs (4 atoms, 196 k-points, spin-polarised, cell with vacuum): 15 to 29 s each on 4 vCPUs (AMD EPYC).", "r²SCAN+rVV10 relaxation in a fixed cell, 3 runs (4 atoms, 196 k-points, spin-polarised, cell with vacuum, 4 steps): 9 to 10 s each on 16 vCPUs (AMD EPYC), summing to 29 s.", "r²SCAN+rVV10 single point with band energies (4 atoms, 196 k-points, bands at 114 k-points, spin-polarised, cell with vacuum): 8 s on 16 vCPUs (AMD EPYC).", "Together these used 75 vCPU-minutes."]}}